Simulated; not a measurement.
{"formula": "Sc3Mn2RhSi3", "space_group": "Amm2", "property": "magnetic ground state among collinear orders", "method": {"name": "r²SCAN", "program": "dft", "known_error": "On metals of V to Ni other than oxides and halides in our tests, it told rightly whether a magnet has a net moment or is an antiferromagnet in 82 of 96, made strong magnets' net moments 14% too large on average, and gave moments to 13 of 22 that have no magnetic order. Its competing phases and elements may have used any of our builds. Put on one zero, their energies agreed within 0.13 meV per atom in nine of ten, but about one magnetic run in fifty ended in another state."}, "notes": ["The moments are spins alone, and a site's is that within a sphere whose radius is about 0.4 of its atom's shortest bond.", "A label such as Sc2 counts that element's sites, in the structure's order.", "Plain r²SCAN's moments in the antiferromagnetic metals that we tested were about right where the measured ones are large, but 1 to 2 μB too high where those are about 2 μB or less. Plain r²SCAN also gives moments, small or large, to many metals that have no magnetic order."], "caution": "Some of these results are doubtful; see the notes after them.", "structure": {"cell": {"a": 3.97, "b": 11.423, "c": 6.481}, "sites": [["Sc", "2a", 0, 0, 0], ["Sc", "4d", 0, 0.2117, 0.3531], ["Mn", "4e", 0.5, 0.1183, 0.6822], ["Rh", "2b", 0.5, 0, 0.3203], ["Si", "2a", 0, 0, 0.5537], ["Si", "4e", 0.5, 0.1649, 0.0676]], "relaxed_in": "r²SCAN", "starting_structure": "a calculated one from the Open Quantum Materials Database"}, "values": {"magnetic_order": "antiferromagnetic", "kind_of_order_is_decided_in_this_method": true, "net_moment_μB_per_formula_unit": 0.0, "site_moments_μB": {"Sc2": [0.07, -0.07, 0.04, -0.04], "Mn": [3.5, -3.5], "Si2": [0.06, -0.06, 0.03, -0.03]}, "list_of_orders": [{"order": "the ground state's order (spins opposed in all of the Mn–Mn pairs at 2.74 Å, none at 3.91 Å and half at 4.44 Å)", "energy_meV_per_magnetic_atom": -34}, {"order": "spins opposed in all of the Mn–Mn pairs at 2.74 Å, none at 3.91 Å and none at 4.44 Å", "energy_meV_per_magnetic_atom": -28}, {"order": "parallel spins", "energy_meV_per_magnetic_atom": 0}, {"order": "spins opposed in all of the Mn–Mn pairs at 2.74 Å, none at 3.91 Å and all at 4.44 Å", "energy_meV_per_magnetic_atom": 0.2}]}, "ground_state": {"method": "r²SCAN", "program": "dft", "energy_above_hull_meV_per_atom": 3}, "notes_on_the_results": {"notes": ["By their coarse meshes of k-points, the list's energies can be several meV off.", "Spins are opposed in all of the Mn–Mn pairs at 2.70 Å.", "This is the lowest state found from ten collinear starts. The list's distances and energies, per Mn, are from rougher runs with fewer k-points, on the structure relaxed from parallel spins. With the two compared states relaxed and with the full k-points, this state lies 52 meV per Mn below parallel spins. The list leaves out further states, from +22 up.", "In its magnetic order, a distortion shifts atoms by up to 0.02 Å, which is averaged out in the structure that is given."]}}